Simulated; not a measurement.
{"formula": "BiGa2S4", "space_group": "P4/nnc", "property": "point defect", "of": {"defect": "Ga vacancy", "site": ["Ga", "4d", 0.25, 0.75, 0]}, "method": {"name": "HSE06 supercell at one k-point, with the atoms held where r²SCAN left them after a search in PBEsol, and corrected for its size", "program": "VASP 6.6.1, with our DFT code for the band gap and the permittivities, and pydefect 0.10.1 for the correction"}, "notes": ["Only the nearest neighbours are listed, so longer bonds may be left out.", "In such a compound of Bi, HSE06's gap may be too wide as well as too narrow, and the levels' depths err with it.", "The remaining notes are on the crystal's structure and ground state.", "Without spin–orbit coupling, the gap in r²SCAN of a compound of Pb, Bi or Po can be far wider than the real one, as it is in PbTe and Bi₂Te₃.", "With spin–orbit coupling a gap in r²SCAN is usually too narrow, so it needn't be nearer the real one than the gap without."], "caution": "Some of these results are doubtful; see the notes after them.", "structure": {"origin_choice": 2, "cell": {"a": 7.594, "c": 12.113}, "sites": [["Bi", "4e", 0.25, 0.25, 0.1201], ["Ga", "4c", 0.25, 0.75, 0.75], ["Ga", "4d", 0.25, 0.75, 0], ["S", "16k", 0.0891, 0.5903, 0.6252]], "relaxed_in": "r²SCAN", "starting_structure": "a calculated one from the Materials Project"}, "values": {"host_band_gap_eV": 3.3, "stable_charges": null, "transition_levels": [{"charges": "+3/+1", "above_valence_band_eV": null, "below_conduction_band_eV": null}, {"charges": "+1/-1", "above_valence_band_eV": null, "below_conduction_band_eV": null}, {"charges": "-1/-3", "above_valence_band_eV": null, "below_conduction_band_eV": null}]}, "ground_state": {"method": "r²SCAN", "program": "our DFT code", "energy_above_hull_meV_per_atom": 0, "magnetic_order": "none"}, "notes_on_the_results": {"notes": ["Charges from +3 to −3 were calculated, in a supercell of 56 atoms whose images lie 10.7 Å apart. There, at one mean-value k-point, away from Γ, VASP relaxed 26 defect structures with PBEsol, and then, with r²SCAN, the best at each charge that the defect held. A relaxation stops, often at its first step in the second functional, once it is predicted to gain under 4 meV more in the first or 8 meV in the second, and that gain is counted. One that runs out of steps may have up to 50 meV left. The size correction (after Kumagai and Oba) uses a static permittivity of 9.1 to 17.3 by axis. Of two sites it is on the one that is lowest at a charge of +1, by 0.41 eV in PBEsol. Its other charges were started only there, and on another site its levels may differ.", "VASP then ran HSE06 on seven of the defect's structures and on the perfect cell, with the atoms held. Those are the states that were stable in r²SCAN or might become so, and the hybrid hasn't tested any other charge. The valence-band top is the perfect cell's highest level, moved by r²SCAN's step from its k-point to the true top, and the gap of 3.3 eV is HSE06's by our DFT code. These values leave out spin–orbit coupling, which narrows the ground state's gap by 0.84 eV.", "As the Fermi level rises through the gap, the defect's charge seems to go from +3 to +1, then −1, then −3. (+3/+1) isn't settled: at a charge of +2, its electron might trap itself in so polar a crystal, and no distortion that would trap it was calculated. Whatever that state's energy, the charges +3 and +1 cross 0.66 eV above the valence-band top and 2.63 eV below the conduction-band bottom. The charge of +1 may not be stable at all, since the state at a charge of +2 may lie lower. (+1/−1) isn't settled, and came out 0.84 eV above the valence-band top and 2.45 eV below the conduction-band bottom. It takes more than one electron at once (negative U), and there the charge 0 lies 0.42 eV higher. (−1/−3) isn't settled, and came out 1.52 eV above the valence-band top and 1.77 eV below the conduction-band bottom. It takes more than one electron at once (negative U), and there the charge −2 lies 0.42 eV higher.", "Counting from the valence-band top, the study from r²SCAN's energies, in the same gap, has (+3/+1) unsettled at 0.54 eV; (+1/−1) at 0.86 eV; (−1/−3) at 1.52 eV.", "At a charge of +1, one Bi atom nearby moves 1.7 Å towards the site, and then has 3 S at 2.56 to 2.75 Å, while 3 other Bi atoms move 1.0 to 1.7 Å towards the site, and 8 atoms have between them formed 4 Bi–S bonds of 2.56 to 3.00 Å. At a charge of −1, one Bi atom nearby moves 1.8 Å towards the site, and then has 3 S at 2.55 to 2.72 Å, while one other Bi atom moves 1.1 Å towards the site, and 5 atoms have between them formed 3 Bi–S bonds of 2.55 to 3.02 Å. At a charge of +3, one Bi atom nearby moves 1.9 Å, and then has 4 S at 2.55 to 3.09 Å, while 2 other Bi atoms move 1.0 to 1.6 Å, and 8 atoms have between them formed 1 S–S bond of 2.10 Å and 4 Bi–S bonds of 2.55 to 2.90 Å. At a charge of −3, its 4 nearest S (at first 2.29 Å away) move about 0.2 Å outwards.", "At a charge of +3 at least one starting structure didn't settle, or rearranged the whole cell, and is left out.", "The study in r²SCAN has these doubts, which the hybrid hasn't tested. Two or more of the vacancy's holes can bond the anions around it in many ways, and the search began from few of those. In our tests on cations' vacancies a wider one lowered some states by over 1 eV, and changed the stable charges of 25 of 38, mostly by adding a positive one low in the gap. So at the charges that hold that many holes the energy may be too high, and a stable charge or a level may be missing or wrong."], "on_the_method": {"known_error": "This sort of defect wasn't checked systematically, but donors' levels deeper than 0.1 eV were 0.3 eV from measured ones on average, and anion vacancies' 0.5 eV."}}, "run_times": {"this_property": ["Our DFT code, r²SCAN single point (28 atoms, 18 k-points): 13 s on 4 vCPUs (Intel Xeon 6975P-C).", "Our DFT code, HSE06 single point with band energies (28 atoms, 18 k-points, bands at 4 k-points): 2.9 min on 32 vCPUs (AMD EPYC).", "Our DFT code, r²SCAN single point with band energies (28 atoms, 32 k-points, bands at 4 k-points): 20 s on 4 vCPUs (Intel Xeon 6975P-C).", "Our DFT code, r²SCAN DFPT Γ-point phonons, permittivity and Born charges with their ground state (28 atoms, 18 k-points, further k-points of its own for the field's response): 98 s on 16 vCPUs (AMD EPYC).", "pydefect, finite-size charge corrections, 63 runs: 2 to 6 s each on 4 vCPUs, summing to 2.8 min.", "Its runs, timed or not, include those on the perfect crystal, and the semilocal search for the defect's structures."]}}